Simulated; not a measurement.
{"formula": "TaTe4", "space_group": "P4/mcc", "property": "Raman spectrum", "method": {"name": "harmonic modes at Γ, from force constants by displacements in r²SCAN+rVV10", "program": "The DFT code, with our own scripts for the modes and their symmetries", "known_error": "In our tests on 8 metals, half of 23 measured Raman lines were met within 2.1%, but three were 13 to 15% off."}, "notes": ["Only a few kinds of bond are examined in naming a mode's motion, so it may also stretch others.", "The lines' areas aren't calculated.", "The k-points can move a metal's low modes far: in our tests a denser mesh raised one by half in one metal, and made a large imaginary one real in another.", "The values leave out spin–orbit coupling.", "The remaining notes are on the crystal's structure and ground state.", "A real form can lie above another if it is made at high pressure or temperature. DFT can also misrank two forms, as r²SCAN puts rutile above anatase, and hcp Co above bcc."], "caution": "Some of these results are doubtful; see the notes after them.", "structure": {"cell": {"a": 6.551, "c": 6.859}, "sites": [["Ta", "2a", 0, 0, 0.25], ["Te", "8m", 0.1419, 0.3243, 0]], "relaxed_in": "r²SCAN+rVV10", "starting_structure": "a calculated one from the Materials Project"}, "values": {"lines_allowed_by_symmetry": 9, "strongest_line_cm-1": null, "strongest_line_percent_of_area": null, "strongest_line_efficiency_1e-9_per_cm_per_sr": null, "total_efficiency_1e-9_per_cm_per_sr": null, "lines": [{"frequency_cm-1": 92, "symmetry": "Eg", "kinetic_energy_and_motion": "Te 65%, Ta 35%"}, {"frequency_cm-1": 102, "symmetry": "B1g", "kinetic_energy_and_motion": "Te 100%; stretches Ta–Te"}, {"frequency_cm-1": 104, "symmetry": "B2g", "kinetic_energy_and_motion": "Te 100%; stretches Ta–Te"}, {"frequency_cm-1": 110, "symmetry": "Eg", "kinetic_energy_and_motion": "Te 92%"}, {"frequency_cm-1": 134, "symmetry": "A1g", "kinetic_energy_and_motion": "Te 100%; stretches Te–Te"}, {"frequency_cm-1": 150, "symmetry": "A1g", "kinetic_energy_and_motion": "Te 100%; stretches Te–Te and Ta–Te"}, {"frequency_cm-1": 153, "symmetry": "B2g", "kinetic_energy_and_motion": "Te 100%; stretches Te–Te"}, {"frequency_cm-1": 155, "symmetry": "B1g", "kinetic_energy_and_motion": "Te 100%; stretches Te–Te"}, {"frequency_cm-1": 165, "symmetry": "Eg", "kinetic_energy_and_motion": "Ta 57%, Te 43%; stretches Ta–Te"}], "optical_modes_by_where_symmetry_allows_them": {"Raman": "2A1g + 2B1g + 2B2g + 3Eg", "infrared": "A2u + 4Eu", "neither Raman nor infrared": "A1u + 3A2g + B1u + B2u"}}, "ground_state": {"method": "r²SCAN+rVV10", "program": "dft", "energy_above_hull_meV_per_atom": 17, "magnetic_order": "none"}, "notes_on_the_results": {"notes": ["In r²SCAN+rVV10 the crystal has no gap, so any laser would be in resonance.", "Its harmonic spectrum, by frozen waves, has a mode of 64i cm⁻¹ at A, so the crystal may distort at 0 K, and all of this is for the undistorted structure.", "The remaining notes are on the crystal's structure and ground state.", "The crystal lies 17 meV per atom above another structure of this formula, one from the Materials Project in space group P4/ncc."]}, "run_times": {"this_property": ["r²SCAN+rVV10 finite-difference Γ-point phonons with their ground state (10 atoms, 320 k-points): 3.3 min on 16 vCPUs (AMD EPYC)."]}}